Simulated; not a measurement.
{"formula": "Ba2GePo2S2", "space_group": "P2_1/m", "property": "electric field gradients and quadrupole couplings", "method": {"name": "r²SCAN+rVV10", "program": "dft", "known_error": "In our tests on 74 crystals, 83 quadrupole couplings of various elements lay typically 10% from the measured ones, and within 25% four times in five, though small ones can be far off."}, "notes": ["The gradients are for atoms at rest. Vzz is the tensor's principal value of largest size. A coupling is the size of eQVzz/h, for the isotope's tabulated quadrupole moment Q (Stone, IAEA, INDC(NDS)-0833, 2021). A site's number counts its element's sites in the structure's order.", "Spin–orbit coupling is left out, which can move the gradients at and beside Po. In our tests it moved some heavy elements' by next to nothing, and Bi's in Bi₂Se₃ by over half.", "We haven't compared a gradient at Po1 and Po2 with measurement, so the known error doesn't cover it.", "The remaining notes are on the crystal's structure and ground state.", "Nearly all the compounds of Po from which the hull is built are copies of like elements' compounds, so a missing competing phase is likelier than usual.", "The ground state's two gaps alone don't show whether spin–orbit coupling has inverted the bands.", "Without spin–orbit coupling, the gap in r²SCAN+rVV10 of a compound of Pb, Bi or Po can be far wider than the real one, as it is in PbTe and Bi₂Te₃.", "With spin–orbit coupling a gap in r²SCAN+rVV10 is usually too narrow, unless the bands are inverted, so it needn't be nearer the real one than the gap without."], "values": {"sites": {"Ba1": {"Vzz_1e21_V_per_m2": 7.47, "asymmetry": 0.37, "isotope": "137Ba", "quadrupole_coupling_size_MHz": 42.6, "highest_NQR_line_MHz": 21.8}, "Ba2": {"Vzz_1e21_V_per_m2": 4.77, "asymmetry": 0.63, "isotope": "137Ba", "quadrupole_coupling_size_MHz": 27.2, "highest_NQR_line_MHz": 14.5}, "Ge": {"Vzz_1e21_V_per_m2": -1.61, "asymmetry": 0.58, "isotope": "73Ge", "quadrupole_coupling_size_MHz": 7.62, "highest_NQR_line_MHz": 1.24}, "Po1": {"Vzz_1e21_V_per_m2": 135, "asymmetry": 0.11}, "Po2": {"Vzz_1e21_V_per_m2": 131, "asymmetry": 0.13}, "S": {"Vzz_1e21_V_per_m2": 12.9, "asymmetry": 0.06, "Vzz_axis": "towards a neighbouring Ge", "isotope": "33S", "quadrupole_coupling_size_MHz": 21.6, "highest_NQR_line_MHz": 10.8}}}, "structure": {"cell": {"a": 7.458, "b": 7.122, "c": 9.049, "beta": 107.51}, "sites": [["Ba", "2e", 0.1874, 0.25, 0.0463], ["Ba", "2e", 0.214, 0.25, 0.5553], ["Ge", "2e", 0.7784, 0.25, 0.6904], ["Po", "2e", 0.6093, 0.25, 0.3854], ["Po", "2e", 0.6201, 0.25, 0.9198], ["S", "4f", 0.0204, 0.5077, 0.26]], "relaxed_in": "r²SCAN+rVV10", "starting_structure": "a guess, made by putting other elements into another crystal's structure, with its cell estimated from like compounds, by learned potentials and a fit to DFT's volumes"}, "ground_state": {"method": "r²SCAN+rVV10", "program": "dft", "energy_above_hull_meV_per_atom": 0, "magnetic_order": "none"}, "notes_on_the_results": {"notes": ["Among the atoms of S, Vzz lies along 2 different directions.", "By Löwdin's projections, S's p orbital along the axis of Vzz holds 1.32 electrons, and the two across it 1.67 each on average. These counts move charge from anions to cations, so they compare only between sites with like neighbours, and to about 0.03 electron. In our tests such counts followed large changes of a gradient, but not always those of about 10%."]}, "run_times": {"this_property": ["r²SCAN+rVV10 single point with electric field gradients (14 atoms, 90 k-points): 20 s on 16 vCPUs (Intel Xeon).", "r²SCAN+rVV10 single point (14 atoms, 90 k-points): 13 s on 16 vCPUs (AMD EPYC).", "Together these used 8.8 vCPU-minutes."]}}